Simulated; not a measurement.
{"formula": "Ba5ZrN4F2", "space_group": "Amm2", "property": "surface energy and band edges", "of": {"face": "(0 1 0)", "termination": "F, with 2 Ba at 0.33 Å beneath it as cut"}, "method": {"name": "r²SCAN on a slab, with HSE06 for the band edges that are marked so", "program": "dft", "known_error": "In our tests on ten faces, ionisation energies were on average 0.4 eV off in HSE06 and 0.8 in r²SCAN, and up to 1.1 and 1.7 too low (MgO), and seven faces' affinities 0.3 and 0.4 eV off on average, and up to 0.9 and 1.2; the surface energy is untested."}, "notes": ["The band edges are the crystal's own, and leave out the face's states in the gap.", "The slab is bare and stoichiometric. A learned potential (PET-OMat) chose its cut and starting positions, from which r²SCAN relaxed it, with its middle held. A reconstruction may have been missed.", "The remaining notes are on the crystal's structure and ground state.", "The gap in r²SCAN is typically 20 to 30% too narrow, by our tests."], "caution": "Some of these results are doubtful; see the notes after them.", "values": {"surface_energy_J_per_m2": 0.72, "ionisation_energy_eV": 1.51, "electron_affinity_eV": 0.22, "ionisation_energy_hse06_eV": 1.75, "electron_affinity_hse06_eV": -0.06, "gap_at_face_eV": 0.46, "empty_surface_states_below_conduction_bottom_eV": 0.82, "tensile_surface_stress_averaged_over_directions_N_per_m": 0.7, "outer_atoms_move_out_from_slab_middle_A": {"F": -0.78}}, "structure": {"cell": {"a": 7.802, "b": 10.595, "c": 6.431}, "sites": [["Ba", "2a", 0, 0, 0], ["Ba", "8f", 0.2785, 0.1802, 0.4903], ["Zr", "2b", 0.5, 0, 0.0132], ["N", "4c", 0.2805, 0, 0.2041], ["N", "4e", 0.5, 0.1608, 0.8215], ["F", "4d", 0, 0.2116, 0.7641]], "relaxed_in": "r²SCAN", "starting_structure": "a calculated one from the Alexandria database", "slab": {"atoms": 36, "thickness_A": 15.9, "surface_cell": {"a": 6.43, "b": 7.8, "gamma": 90.0}}}, "ground_state": {"method": "r²SCAN", "program": "dft", "energy_above_hull_meV_per_atom": 35, "magnetic_order": "none"}, "notes_on_the_results": {"notes": ["Those differ slightly, which adds to the error of any difference between the runs, and can by itself fail a check.", "The ionisation energy lies outside the usual range, so it may be wrong.", "Relaxing moves F atoms by up to 1.1 Å, so the values are of a face that has rearranged, and may no longer end as it was cut.", "The lowest of the face's empty states lies only 1.04 eV under the vacuum level, and so may reach well outside the face.", "The cut breaks 8.0 Ba–F (2.86 Å) and 8.0 Ba–N (2.65 Å) bonds per nm², besides 4.0 Ba–F (3.50 Å) contacts, for the two new faces together."]}, "run_times": {"this_property": ["The learned potential PET-OMat, first guess at the structure, which DFT may not use (12 atoms): 12 s on 4 vCPUs (AMD EPYC).", "The learned potential PET-OMat, screening and relaxations of candidate slabs, 4 runs (at most 128 atoms): from 78 s (1 face) to 7.6 min (12 faces) on 16 vCPUs (AMD EPYC), summing to 13 min.", "r²SCAN single point, 16 runs: from 12 s (24 atoms, 25 k-points, cell with vacuum) to 7.9 min (60 atoms, 54 k-points, cell with vacuum) on 16 vCPUs, summing to 22 min.", "r²SCAN single point, 9 runs: from 18 s (12 atoms, 60 k-points) to 64 s (24 atoms, 20 k-points, cell with vacuum) on 4 vCPUs (Intel Xeon), summing to 5.4 min.", "r²SCAN relaxation in a fixed cell, 6 runs (cell with vacuum): from 13 s (24 atoms, 9 k-points, 6 steps) to 72 s (36 atoms, 16 k-points, 8 steps) on 16 vCPUs, summing to 4.3 min.", "r²SCAN single point with band energies, 3 runs (cell with vacuum): from 28 s (36 atoms, 20 k-points, bands at 16 k-points) to 3.7 min (72 atoms, 15 k-points, bands at 17 k-points) on 16 vCPUs, summing to 5.2 min.", "r²SCAN single point with band energies, 2 runs (12 atoms, bands at 1 k-point): 16 s (36 k-points) and 24 s (84 k-points) on 4 vCPUs (Intel Xeon).", "HSE06 single point with band energies (12 atoms, 84 k-points, bands at 1 k-point): 44 s on 16 vCPUs (Intel Xeon).", "HSE06 single point, 3 runs (cell with vacuum): from 40 s (24 atoms, 9 k-points) to 2.1 min (48 atoms, 6 k-points) on 16 vCPUs (Intel Xeon), summing to 4.0 min.", "r²SCAN single point (36 atoms, 63 k-points, cell with vacuum): 85 s on 16 vCPUs (AMD EPYC).", "Together these used 14 vCPU-hours.", "These runs were for 6 cuts of its faces together."]}}